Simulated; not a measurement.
{"defect": "Mg in place of Al", "place": "9.4 Å from the electrode's outer plane at interface 2, in the amorphous Al₂O₃", "stack": "amorphous Al₂O₃ between Mo(110) electrodes with 6.2 more O per nm²", "series": ["Mg in place of the oxide's cation, in a stack of amorphous Al₂O₃ between Mo(110) electrodes with 6.2 more O per nm², by its depth", "Impurities in place of the oxide's cation in the middle of the oxide, in a stack of amorphous Al₂O₃ between Mo(110) electrodes with 6.2 more O per nm², by the element", "Mg in place of the oxide's cation in the middle of the oxide, for amorphous Al₂O₃ between electrodes, by the electrode"], "model": "The clean cell has 259 atoms and an area of 112 Å², with sides of 10.3 and 10.9 Å. It repeats the electrode and the oxide with no vacuum, so it's a shorted capacitor with two interfaces, whose outer planes of metal are 19.3 Å apart. The electrode is 5 atomic planes of bcc Mo(110). It has r²SCAN's lattice. The oxide has 7 O atoms beyond its formula for each interface. So thin a glass lies partly in layers along the electrodes. The learned potential PET-MAD melted the oxide and cooled it over 19 ps to its bulk's density, with springs that kept the electrode whole and the layers from mixing. r²SCAN took one of 3 such stacks, in which less space charge was frozen than in the lowest, tried 14 local disturbances on it (none of the last round lowered it by over 0.06 eV), and relaxed its atoms and period. It is one model, and a real interface has many structures. A barrier comes from a straight line through the oxide's inner potentials, extended towards the metal, though in a glass they can bend. ", "method": "Plane-wave PAW DFT, with waves that fade out about a cutoff of 510 eV and end at 561, a shifted 2×2×1 k-mesh and 0.2 eV of Gaussian smearing, extrapolated to none. The meta-GGA r²SCAN and the screened hybrid HSE06 each relaxed all the atoms, and the meta-GGA LAK is a single point on r²SCAN's structures. Each functional's last run had a search for lower electronic states, and a free spin unless a note says otherwise. A hybrid gives the oxide the widest gap of these, and is the least suited to the metal. The learned potential PET-MAD relaxed 15 starts at this site. r²SCAN relaxed 4 of the resulting forms, and then the lowest with its ions moved as for a higher and a lower charge. HSE06 began from r²SCAN's lowest, from any near rival of another charge, and with those moves if a level lay near the Fermi level. Before r²SCAN's lowest form was chosen, another learned potential relaxed 64 distortions of the best so far, which gave no new form to try. The lattice is the clean stack's. Every formation energy includes r²SCAN's step to a 4×4×1 mesh, which is −0.00 eV. The oxide's band edges are its bulk's in the same functional, lined up by the potential at its inner atoms. A glass's lie in the tails of its bands. The cell is neutral, so any charge on the defect comes from the electrodes, whose Fermi level sets it. Every value is for this cell's 8.9 × 10¹³ defects per cm², with no correction to a lone defect. Inside the oxide that density favours smaller charges, lowers a positive defect's levels and raises a negative one's. No value has vibrations or temperature.", "known_errors": "Against 10 measured barriers for electrons, in stacks with stoichiometric interfaces, HSE06 was 1.34 eV off on average (42% of their size), mostly too low. That failed our check, as it did no better between like cases than predicting no change. Against 8 measured barriers for electrons, in stacks with oxidised interfaces, HSE06 was 0.80 eV off on average (25% of their size), mostly too low. That failed our check, as it did no better between like cases than predicting no change. A defect's shift of the barrier had the measured sign in 9 of 9 cases in HSE06, as a median over sites, though 7 of those medians were under 0.1 eV. No formation energy or size of a shift was checked. Where this model's barriers differ from a real gate's, a defect inside the oxide can take another charge there, and its energy differs by about its charge times that. In r²SCAN, doubling the cell's area (at one k-point) lowered the formation energies of charged defects inside the oxide by 0.07 to 0.21 eV in HfO₂ (four cases, averaging 3.5% of their mean size) and by 0.4 to 0.5 eV in SiO₂ (three, 23%). It moved two in amorphous Al₂O₃ by −0.1 and +0.7 eV, the second of which had rebuilt the small cell's glass, and two at an interface by up to 0.06 eV. A harder search, from other random starts, agreed within 0.02 eV in 22 of 23 sampled cases, and lowered one O vacancy in a glass by 1.4 eV (23%). Both used only PET-MAD. Further starts from another learned potential lowered 5 of 50 cases by over 0.1 eV, by a median of 0.4 eV (19%) and up to 4.8, and the method says whether this case had those. No search annealed, so a lower form can still be missed, above all in a glass.", "notes": ["By a continuum model that is good to about a factor of two, with a charge of −1 its periodic copies raise the formation energy by roughly 0.1 eV, against a lone defect's between the same electrodes."], "conventions": "A formation energy exchanges atoms with hcp Mg and fcc Al. A solid element has its r²SCAN structure and no spin, and a hybrid's energy for a metal is a doubtful zero. Edges and peaks count from the Fermi level, and the near atoms' places from the defect, with z rising through the oxide from interface 1 to 2. The barrier runs from the Fermi level to the oxide's conduction edge, and HSE06's is for its own relaxed stack. The bands' shift fades towards a far electrode because the two are shorted. A peak is one in the density of Kohn–Sham states on the oxide's atoms near the defect, between −5 and +2.8 eV, and isn't a charge transition level. An orbital of both spins that lay wholly on those atoms would count as two states. The defect's charge state counts from the clean site, and is inferred from the count of electrons, the spin and the electrode's gain of Bader electrons, where those agree. Other charge states are given if they were found within 0.7 eV in r²SCAN, or 0.35 in HSE06. The electrode's gain is a tenth to four fifths of the charge, since the oxide's polarisation offsets part of it, and its outer layer can take part.", "the_site_in_the_clean_stack_in_r²SCAN": [{"atom": "Al119", "bonds_angstrom": ["O 1.71", "O 1.77", "O 1.77", "O 1.79"], "bader_charge": 2.57}], "formation_energy_eV": {"HSE06": 1.15, "LAK": 1.02, "r²SCAN": 1.08}, "inferred_charge_state": {"HSE06": "−1", "LAK": "−1", "r²SCAN": "−1"}, "electron_barrier_of_the_clean_interface_eV": {"HSE06": 1.6, "LAK": 1.44, "r²SCAN": 1.4}, "agreement_of_the_functionals": {"formation_energy": "the same sign in all, with a spread of 0.13 eV, or 12% of its mean size"}, "relaxed_structure": {"HSE06": {"bonds_angstrom": {"Mg260": {"O208": 1.85, "O219": 1.92, "O137": 1.95, "O82": 1.97}}, "broken_bonds_angstrom": {"Al110–O195": 2.51}, "largest_move_of_a_host_atom_angstrom": {"within 5 Å": 0.24, "beyond": 0.23}, "near_atoms_angstrom": {"Mg260": [0.0, 0.0, 0.0], "O208": [1.09, 0.83, 1.24], "O219": [-0.63, 0.98, -1.53], "O137": [1.13, -1.59, -0.17], "O82": [-1.01, -1.17, 1.22], "Al148": [0.31, -2.27, 1.34], "O139": [2.11, 0.6, -1.74], "Al132": [2.55, -0.89, -0.86], "O206": [-2.84, -0.14, -0.16], "Al207": [-2.31, 1.24, -1.19], "Al204": [0.61, 0.96, -2.84], "Al186": [-2.53, -0.54, 1.75], "Al228": [2.4, -0.13, 1.99], "O98": [-1.71, -2.1, -1.95], "O154": [1.67, -1.75, 2.41], "Al220": [-2.84, -1.8, -0.69], "O151": [0.62, -0.92, -3.25]}}, "r²SCAN": {"bonds_angstrom": {"Mg260": {"O208": 1.85, "O219": 1.92, "O137": 1.95, "O82": 1.97}}, "broken_bonds_angstrom": {"Al110–O195": 2.48}, "largest_move_of_a_host_atom_angstrom": {"within 5 Å": 0.24, "beyond": 0.21}}}, "electrons": {"HSE06": {"oxide_edges_nearest_the_defect_in_the_clean_stack_eV": {"valence": -3.79, "conduction": 1.64}, "those_edges_as_the_layer_of_defects_shifts_them_eV": {"valence": -3.24, "conduction": 2.2}, "peaks_that_it_adds_in_that_gap": [{"eV": -2.86, "state": "filled", "states_on_the_near_atoms": 1.5, "mostly_on": ["O208", "O82"]}], "bader_electrons_gained_by_the_electrode": -0.45, "bader_charges": {"Mg260": 1.74, "O208": -1.7, "O219": -1.71, "O137": -1.7, "O82": -1.71}, "their_changes_from_the_clean_stack": {"O208": 0.01, "O219": 0.01, "O137": 0.01, "O82": 0.01}, "spin_on_the_near_atoms_muB": 0.0, "shift_of_the_oxide's_bands_eV_by_distance_from_that_interface": {"4 Å": 0.22, "6 Å": 0.51, "10 Å": 0.55, "13 Å": 0.44, "16 Å": 0.2}}, "LAK": {"oxide_edges_nearest_the_defect_in_the_clean_stack_eV": {"valence": -3.01, "conduction": 1.47}, "those_edges_as_the_layer_of_defects_shifts_them_eV": {"valence": -2.45, "conduction": 2.03}, "peaks_that_it_adds_in_that_gap": [{"eV": -2.08, "state": "filled", "states_on_the_near_atoms": 1.5, "mostly_on": ["O208", "O82"]}], "bader_electrons_gained_by_the_electrode": -0.46, "bader_charges": {"Mg260": 1.74, "O208": -1.71, "O219": -1.72, "O137": -1.71, "O82": -1.72}, "their_changes_from_the_clean_stack": {"O208": 0.02, "O219": 0.02, "O137": 0.01, "O82": 0.01}, "spin_on_the_near_atoms_muB": 0.0, "shift_of_the_oxide's_bands_eV_by_distance_from_that_interface": {"4 Å": 0.23, "6 Å": 0.52, "10 Å": 0.55, "13 Å": 0.43, "16 Å": 0.2}}, "r²SCAN": {"oxide_edges_nearest_the_defect_in_the_clean_stack_eV": {"valence": -2.95, "conduction": 1.43}, "those_edges_as_the_layer_of_defects_shifts_them_eV": {"valence": -2.4, "conduction": 1.97}, "peaks_that_it_adds_in_that_gap": [{"eV": -2.02, "state": "filled", "states_on_the_near_atoms": 1.4, "mostly_on": ["O208", "O82"]}], "bader_electrons_gained_by_the_electrode": -0.45, "bader_charges": {"Mg260": 1.74, "O208": -1.7, "O219": -1.71, "O137": -1.71, "O82": -1.71}, "their_changes_from_the_clean_stack": {"O208": 0.02, "O219": 0.02, "O137": 0.01, "O82": 0.01}, "spin_on_the_near_atoms_muB": 0.0, "shift_of_the_oxide's_bands_eV_by_distance_from_that_interface": {"4 Å": 0.22, "6 Å": 0.5, "10 Å": 0.54, "13 Å": 0.43, "16 Å": 0.2}}}, "run_times": ["search of the defect's forms with the learned potential PET-MAD (259 atoms): 239 s on 16 vCPUs (AMD EPYC).", "relaxation with r²SCAN, 7 runs (259 atoms): 69 to 1,331 s each on 16 vCPUs (AMD EPYC, AMD EPYC 9755, Intel Xeon, Intel Xeon 6975P-C).", "single point with r²SCAN, 4 runs (259 atoms): 315 to 1,989 s each on 16 vCPUs (AMD EPYC, Intel Xeon, Intel Xeon 6975P-C).", "relaxations with a learned potential, and not DFT (259 atoms): 12 s on one shared H100.", "single point with HSE06 (259 atoms): 155 s on one H200.", "relaxation with HSE06 (259 atoms): 38 s on one H100.", "single point with HSE06, 2 runs (259 atoms): 148 to 175 s each on one H100.", "relaxation with HSE06 (259 atoms): 2,652 s on 32 vCPUs (Intel Xeon).", "single point with LAK, 2 runs (259 atoms): 894 to 2,590 s each on 16 vCPUs (AMD EPYC, Intel Xeon)."]}